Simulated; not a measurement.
{"formula": "Cu2MgSe2", "space_group": "Pnnm", "property": "refractive index and optical absorption", "method": {"name": "r²SCAN by independent particles, moved to HSE06's gap, without excitons, local fields, phonons or spin–orbit coupling", "program": "our DFT code", "known_error": "In our tests on 54 crystals with direct gaps over 1.2 eV, it missed the refractive index measured below the gap by 3% on average, while Abbe numbers were about a quarter too high, and absorption near the edge was often only half the measured."}, "notes": ["The onsets share the error of HSE06's gap. In our tests on 80 compounds of Cu or Ag, HSE06 missed the measured gap by 0.35 eV on average, and was usually too narrow.", "The remaining notes are on the crystal's structure and ground state.", "r²SCAN puts Cu's and Ag's filled d levels too high, so such a compound's gap is typically 0.6 to 1.1 eV too narrow, and can close."], "caution": "Some of these results are doubtful; see the notes after them.", "structure": {"cell": {"a": 6.532, "b": 7.006, "c": 3.952}, "sites": [["Cu", "4g", 0.1183, 0.363, 0], ["Mg", "2a", 0, 0, 0], ["Se", "4g", 0.2654, 0.6831, 0]], "relaxed_in": "r²SCAN", "starting_structure": "a calculated one from the Alexandria database"}, "values": {"refractive_index_at_long_wavelengths": 2.88, "electronic_permittivity": 8.3, "refractive_index_at_589_nm": 3.02, "refractive_index_at_589_nm_by_polarisation": {"along a": 3.01, "along b": 3.01, "along c": 3.04}, "birefringence_at_long_wavelengths": 0.019, "birefringence_at_589_nm": 0.034, "abbe_number": null, "onset_of_direct_absorption_at_1_per_μm_eV": 1.18, "onset_above_band_gap_eV": 0.06, "onset_of_direct_absorption_at_10_per_μm_eV": 2.89, "direct_absorption_at_589_nm_per_μm": 5.7, "efficiency_of_an_ideal_solar_cell_0.5_μm_thick_by_direct_absorption_percent": 31.0}, "ground_state": {"method": "r²SCAN", "program": "our DFT code", "energy_above_hull_meV_per_atom": 79, "magnetic_order": "none"}, "repeats": [{"of": "an absorption spectrum", "report": ["Where the record gives no value, any figure that this repeat has for it isn't a value either.", "Optical spectrum by independent particles, in VASP with r²SCAN, on the structure that r²SCAN relaxed in our DFT code, without excitons, local fields, phonons or spin–orbit coupling. It takes from our DFT code what the highest bands add to ε₁. VASP's own direct gap at our DFT code's k-point is 0.52 eV, against 0.54 in our DFT code. VASP's spectrum is moved to the first run's gaps in HSE06, which weren't repeated here. VASP's usual k-meshes left some of the spectrum's values unsettled, so they are all from a denser run.", "It gives: Kane energy of the transition across the least direct gap, 1.84 eV; spread of the onset of absorption between polarisations, 0.12 eV; refractive index at 589 nm, 3.02.", "What follows moves so much on a coarser k-mesh that VASP's result doesn't count as converged, and so it is set aside: photon energy at which absorption reaches 1 per μm, 1.35 eV (1.40 eV on the coarser); height of the onset of absorption above the band gap, 0.22 eV (0.27 eV on the coarser); absorption coefficient at 589 nm, 6.53 per μm (7.95 per μm on the coarser); birefringence at 589 nm, 0.006 (0.288 on the coarser); electronic permittivity by independent particles, 8.32 (8.40 on the coarser); long-wave birefringence by independent particles, 0.024 (0.033 on the coarser); limiting solar efficiency of a film 500 nm thick, 26.9% (25.8% on the coarser)."]}], "notes_on_the_results": {"notes": ["Every transition is moved up by 0.58 eV, which makes the least direct gap 1.12 eV, as in HSE06. That is also its band gap.", "The transition across r²SCAN's least direct gap, at Γ, is allowed: its Kane energy 2|p|²/m is 1.85 eV, as a mean over polarisations (0.00 along a, 5.5 along b and 0.00 along c). Another strong transition lies only 0.05 eV higher, and isn't counted.", "The polarisations' onsets lie close together: their spread, from where one reaches 1 per μm to where all do, is 0.06 eV.", "Up to 8 eV, the mean ε₂, smoothed by 0.1 eV, has peaks of 9.6 at 4.4 eV and 11 at 7.2 eV.", "Light of 589 nm lies above the direct gap, so the index there is the real part of a complex one, which we haven't tested and which can change fast with the wavelength. The mean index rises by 0.0938 from 656 to 486 nm, for an Abbe number of 21.5, which doesn't count, since the crystal absorbs at or near those wavelengths.", "Sunlight (AM1.5G) offers 43.6 mA/cm² above the band gap of 1.12 eV, of which a film 500 nm thick on a mirror, with no reflection at its front, absorbs 40.6. With only the radiative loss of a perfect absorber with that gap, a film's efficiency would be 31.0%. That is as uncertain as the absorption near the edge.", "The shift exceeds the gap that it corrects, so the strength of the absorption near the edge is uncertain."]}, "run_times": {"this_property": ["Our DFT code, HSE06 single point with band energies (10 atoms, 108 k-points, bands at 3 k-points): 28 s on 16 vCPUs (AMD EPYC).", "Our DFT code, r²SCAN single point with independent-particle optics (10 atoms, 200 k-points, 100-point k-mesh for the optics, 117 bands, k·p interpolation between the k-points): 50 s on 4 vCPUs (AMD EPYC).", "Our DFT code, r²SCAN single point with independent-particle optics (10 atoms, 200 k-points, 1 k-point for the optics, 15 empty bands): 24 s on 4 vCPUs (AMD EPYC).", "Together these used 12 vCPU-minutes."]}}